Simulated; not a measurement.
{"formula": "Pd8Al2Si", "space_group": "C2/m", "property": "relaxed structure and formation energy", "method": {"name": "r²SCAN", "program": "dft", "known_error": "On alloys and other crystals with few anions or none in our tests, it missed measured formation enthalpies by 0.05 eV per atom and volumes by 1.5% on average. Its competing phases and elements may have used any of our builds. Put on one zero, their energies agreed within 0.13 meV per atom in nine of ten, but about one magnetic run in fifty ended in another state."}, "notes": ["A learned potential took the relaxation's first steps, and DFT finished it. No distortion of lower symmetry was looked for, except any that an order of spins or orbitals brings, so the crystal may be unstable against one.", "The hull is built from a list of measured and predicted phases of these elements, in the same method. Most of those were relaxed by a learned potential and then loosely by DFT, which in a few left the potential's cell as it was.", "In our tests the cohesive energies of 22 transition metals missed by 0.4 eV per atom on average, and a compound carries its elements' errors in proportion.", "The states at the Fermi level are averaged over about 0.1 eV.", "A label such as Pd1 counts that element's sites, in the structure's order.", "The formation energy is relative to fcc Pd (ferromagnetic in r²SCAN, unlike the real metal; the moments lower that metal by about 10 meV per Pd atom), fcc Al and diamond Si.", "Our list of phases has no other structure of this formula, so none was compared."], "values": {"formation_energy_eV_per_atom": -0.648, "energy_above_hull_meV_per_atom": 38, "cohesive_energy_eV_per_atom": 4.71, "band_gap_eV": 0.0, "states_at_fermi_level_per_eV_per_atom": 0.32, "unenhanced_sommerfeld_coefficient_mJ_per_K2_per_mol_of_atoms": 0.75, "density_g_per_cm3": 9.53, "volume_Å3_per_atom": 14.78, "magnetic_order": "none", "dimensions_of_bonding": 3, "is_polar": false, "nearest_neighbours_Å": {"Pd–Si": 2.38, "Pd–Al": 2.46}, "neighbours": {"Pd1": "1 Si at 2.45 Å, 2 Al at 2.66 Å and 9 Pd at 2.77 to 3.12 Å", "Pd2": "1 Si at 2.38 Å, 3 Al (2 at 2.53 and 1 at 2.64 Å) and 7 Pd at 2.73 to 2.88 Å", "Pd3": "4 Al (1 at 2.46, 2 at 2.59 and 1 at 3.08 Å) and 8 Pd at 2.73 to 2.91 Å", "Pd4": "2 Si at 2.47 Å, 1 Al at 2.51 Å and 8 Pd at 2.77 to 3.12 Å", "Al": "10 Pd (9 at 2.46 to 2.66 and 1 at 3.08 Å)", "Si": "8 Pd (2 at 2.38, 2 at 2.45 and 4 at 2.47 Å) [cube]"}, "shortest_distances_of_other_pairs_Å": {"Al–Al": 3.74}, "lowest_mixture_of_other_formulas": [{"formula": "Pd5Al2", "space_group": "Pnma", "share_of_atoms": 0.636, "formation_energy_eV_per_atom": -0.731, "structure_is_by_analogy": true}, {"formula": "Pd3Si", "space_group": "Pnma", "share_of_atoms": 0.364, "formation_energy_eV_per_atom": -0.608, "structure_is_from": "the Materials Project"}], "energy_above_that_mixture_meV_per_atom": 38}, "structure": {"cell": {"a": 15.37, "b": 4.028, "c": 5.459, "beta": 105.79}, "sites": [["Pd", "4i", 0.099, 0, 0.4361], ["Pd", "4i", 0.1515, 0, 0.9685], ["Pd", "4i", 0.2851, 0, 0.6937], ["Pd", "4i", 0.4762, 0, 0.2344], ["Al", "4i", 0.3173, 0, 0.2756], ["Si", "2a", 0, 0, 0]], "relaxed_in": "r²SCAN", "before_relaxation": {"source": "a calculated one from the Alexandria database", "space_group": "C2/m", "cell": {"a": 15.458, "b": 4.073, "c": 5.508, "beta": 105.69}, "sites": [["Pd", "4i", 0.099, 0, 0.4375], ["Pd", "4i", 0.1513, 0, 0.9686], ["Pd", "4i", 0.2857, 0, 0.6942], ["Pd", "4i", 0.4767, 0, 0.2347], ["Al", "4i", 0.3171, 0, 0.2747], ["Si", "2a", 0, 0, 0]]}}, "notes_on_the_results": {"notes": ["The relaxed crystal is itself among the listed phases, one from Alexandria.", "No lower state came from starting with parallel spins."]}, "run_times": {"relaxation_and_ground_state": ["The learned potential PET-MAD, first guess at the structure, which DFT may not use (11 atoms): 15 s on 4 vCPUs (AMD EPYC).", "r²SCAN single point, 2 runs (11 atoms): 16 s (225 k-points, light settings) and 18 s (72 k-points, spin-polarised) on 4 vCPUs (AMD EPYC).", "r²SCAN single point, 3 runs (11 atoms): from 7 s (225 k-points, spin-polarised, light settings) to 16 s (576 k-points) on 16 vCPUs (AMD EPYC), summing to 31 s.", "r²SCAN relaxation (11 atoms, 243 k-points, 6 steps): 16 s on 16 vCPUs (AMD EPYC).", "r²SCAN single point with band energies (11 atoms, 280 k-points, bands at 372 k-points): 12 s on 16 vCPUs (AMD EPYC).", "Together these used 19 vCPU-minutes."]}}